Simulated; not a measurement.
{"formula": "Sc4AuC2As", "space_group": "P-6m2", "property": "relaxed structure and formation energy", "method": {"name": "r²SCAN", "program": "dft", "known_error": "On alloys and other crystals with few anions or none in our tests, it missed measured formation enthalpies by 0.05 eV per atom and volumes by 1.5% on average. Its competing phases and elements may have used any of our builds. Put on one zero, their energies agreed within 0.13 meV per atom in nine of ten, but about one magnetic run in fifty ended in another state."}, "notes": ["A learned potential took the relaxation's first steps, and DFT finished it. No distortion of lower symmetry was looked for, except any that an order of spins or orbitals brings, so the crystal may be unstable against one.", "The values with spin–orbit coupling rest on a further run, with no atom moved and the spins started along c. All the others leave it out.", "The hull is built from a list of measured and predicted phases of these elements, in the same method. Most of those were relaxed by a learned potential and then loosely by DFT, which in a few left the potential's cell as it was.", "In our tests the cohesive energies of 22 transition metals missed by 0.4 eV per atom on average, and a compound carries its elements' errors in proportion.", "The states at the Fermi level are averaged over about 0.1 eV.", "A label such as Sc1 counts that element's sites, in the structure's order.", "Our list of phases has no other structure of this formula, so none was compared."], "caution": "Some of these results are doubtful; see the notes after them.", "values": {"formation_energy_eV_per_atom": -0.846, "energy_above_hull_meV_per_atom": 83, "cohesive_energy_eV_per_atom": 5.55, "band_gap_eV": 0.0, "states_at_fermi_level_per_eV_per_atom": 0.56, "unenhanced_sommerfeld_coefficient_mJ_per_K2_per_mol_of_atoms": 1.32, "density_g_per_cm3": 5.96, "volume_Å3_per_atom": 16.57, "magnetic_order": "ferromagnetic", "kind_of_order_is_decided_in_this_method": false, "net_moment_μB_per_formula_unit": 0.28, "formation_energy_with_spin_orbit_eV_per_atom": -0.846, "band_gap_with_spin_orbit_eV": 0.0, "states_at_fermi_level_with_spin_orbit_per_eV_per_atom": 0.49, "dimensions_of_bonding": 3, "is_polar": false, "nearest_neighbours_Å": {"Sc–C": 2.28, "Sc–As": 2.76, "Sc–Au": 2.92}, "neighbours": {"Sc1": "3 C at 2.37 Å, 3 As at 2.76 Å and 9 Sc (3 at 3.13 and 6 at 3.43 Å) [ScC₃As₃ octahedron, angles 77 to 95°]", "Sc2": "3 C at 2.28 Å, 3 Au at 2.92 Å and 9 Sc (3 at 3.13 and 6 at 3.43 Å)", "Au": "6 Sc at 2.92 Å and 6 Au at 3.43 Å", "C": "6 Sc (3 at 2.28 and 3 at 2.37 Å)", "As": "6 Sc at 2.76 Å"}, "lowest_mixture_of_other_formulas": [{"formula": "Sc4C2As", "space_group": "Cmcm", "share_of_atoms": 0.583, "formation_energy_eV_per_atom": -0.945, "structure_is_from": "OQMD"}, {"formula": "ScAu2", "space_group": "I4/mmm", "share_of_atoms": 0.188, "formation_energy_eV_per_atom": -0.874, "structure_is_from": "the Materials Project"}, {"formula": "Sc3C4", "space_group": "P4/mnc", "share_of_atoms": 0.146, "formation_energy_eV_per_atom": -0.554, "structure_is_from": "the Materials Project"}, {"formula": "ScAs", "space_group": "Fm-3m", "share_of_atoms": 0.083, "formation_energy_eV_per_atom": -1.593, "structure_is_from": "the Materials Project"}], "energy_above_that_mixture_meV_per_atom": 83}, "structure": {"cell": {"a": 3.432, "c": 12.994}, "sites": [["Sc", "2g", 0, 0, 0.352], ["Sc", "2h", "1/3", "2/3", 0.1653], ["Au", "1a", 0, 0, 0], ["C", "2i", "2/3", "1/3", 0.252], ["As", "1d", "1/3", "2/3", 0.5]], "relaxed_in": "r²SCAN", "before_relaxation": {"source": "a calculated one from the Open Quantum Materials Database", "space_group": "P-6m2", "cell": {"a": 3.401, "c": 13.299}, "sites": [["Sc", "2g", 0, 0, 0.3471], ["Sc", "2h", "1/3", "2/3", 0.1644], ["Au", "1a", 0, 0, 0], ["C", "2i", "2/3", "1/3", 0.2521], ["As", "1d", "1/3", "2/3", 0.5]]}}, "notes_on_the_results": {"notes": ["Its moments are too faint for the states to be ranked, so the kind of order isn't decided.", "Through its 3 C and 3 As, Sc1 shares a face with 1 Sc, edges with 9 Sc, and corners with 9 Sc (Sc–C/As–Sc 138 to 176°). Through its 3 C, Sc2 shares edges with 3 Sc, and corners with 9 Sc (Sc–C–Sc 98 to 176°). That count leaves out Au.", "The formation energy is relative to hcp Sc (ferromagnetic in r²SCAN, unlike the real metal; the moments lower that metal by about 40 meV per Sc atom), fcc Au, graphite and black As (not its usual form).", "DFT often gives a metal weak moments that the real one lacks, so this one's may not be real."]}, "run_times": {"relaxation_and_ground_state": ["The learned potential PET-MAD, first guess at the structure, which DFT may not use (8 atoms): 12 s on 4 vCPUs (AMD EPYC).", "r²SCAN single point, 6 runs (8 atoms): from 11 s (432 k-points, light settings) to 38 s (784 k-points, spin-polarised) on 4 vCPUs (AMD EPYC), summing to 1.8 min.", "r²SCAN single point, 3 runs (16 atoms, spin-polarised, light settings): from 22 s (216 k-points) to 29 s (288 k-points) on 16 vCPUs (AMD EPYC), summing to 76 s.", "r²SCAN relaxation (8 atoms, 363 k-points, spin-polarised, 13 steps): 23 s on 16 vCPUs (AMD EPYC).", "r²SCAN single point with band energies (8 atoms, 784 k-points, bands at 144 k-points, spin-polarised): 21 s on 16 vCPUs (AMD EPYC).", "r²SCAN single point with density of states (8 atoms, 243 k-points, 1,944-point k-mesh for the density of states, spin-polarised): 15 s on 16 vCPUs (AMD EPYC).", "r²SCAN+SOC single point with density of states (8 atoms, 243 k-points, 1,944-point k-mesh for the density of states): 34 s on 16 vCPUs (AMD EPYC).", "Together these used 53 vCPU-minutes."]}}